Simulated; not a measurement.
{"formula": "WO3", "space_group": "P-1", "property": "point defect", "of": {"defect": "Ta on W's site", "site": ["W", "2i", 0.2514, 0.5292, 0.7192]}, "method": {"name": "HSE06 supercell at one k-point, with the atoms held where r²SCAN left them after a search in PBEsol, and corrected for its size", "program": "VASP 6.6.1, with our DFT code for the band gap and the permittivities, and pydefect 0.10.1 for the correction", "known_error": "Only two deep acceptors' levels were checked, which were 0.06 and 0.13 eV deeper than measured."}, "notes": ["The remaining notes are on the crystal's structure and ground state.", "The gap in r²SCAN is typically 20 to 30% too narrow, by our tests."], "caution": "Some of these results are doubtful; see the notes after them.", "values": {"stable_charges": null, "transition_levels": null}, "structure": {"cell": {"a": 7.361, "b": 7.525, "c": 7.734, "alpha": 89.02, "beta": 89.31, "gamma": 89.33}, "sites": [["W", "2i", 0.2429, 0.022, 0.284], ["W", "2i", 0.2488, 0.5244, 0.2167], ["W", "2i", 0.2514, 0.5292, 0.7192], ["W", "2i", 0.257, 0.0267, 0.7815], ["O", "2i", -0.0001, 0.9667, 0.2828], ["O", "2i", 0.0019, 0.4663, 0.7805], ["O", "2i", 0.2178, 0.5351, 0.4947], ["O", "2i", 0.2154, 0.0342, 1.0052], ["O", "2i", 0.2169, 0.2586, 0.276], ["O", "2i", 0.214, 0.7588, 0.7693], ["O", "2i", 0.2855, 0.7589, 0.2246], ["O", "2i", 0.2835, 0.2585, 0.731], ["O", "2i", 0.2823, 0.488, 0.9947], ["O", "2i", 0.2843, 0.9871, 0.5054], ["O", "2i", 0.4979, 0.4655, 0.282], ["O", "2i", 0.4996, 0.0331, 0.2153]], "relaxed_in": "r²SCAN", "starting_structure": "a measured one from the Crystallography Open Database"}, "ground_state": {"method": "r²SCAN", "program": "our DFT code", "energy_above_hull_meV_per_atom": 0, "magnetic_order": "none"}, "notes_on_the_results": {"notes": ["Charges from +3 to −1 were calculated, in a supercell of 64 atoms whose images lie 10.5 Å apart. There, at one mean-value k-point, away from Γ, VASP relaxed 15 defect structures with PBEsol, and then, with r²SCAN, the best at each charge that the defect held. A relaxation stops, often at its first step in the second functional, once it is predicted to gain under 4 meV more in the first or 8 meV in the second, and that gain is counted. One that runs out of steps may have up to 50 meV left. The size correction (after Kumagai and Oba) uses a static permittivity of 11 to 79 by axis. Of three sites it is on the one that is lowest at a charge of −1, by 0.00 and 0.03 eV in PBEsol. Its other charges were started only there, and on another site its levels may differ. Of the four sites that W has, only three were calculated.", "VASP then ran HSE06 on six of the defect's structures and on the perfect cell, with the atoms held. Those are the states that were stable in r²SCAN or might become so, and the hybrid hasn't tested any other charge. The valence-band top is the perfect cell's highest level, moved by r²SCAN's step from its k-point to the true top, and the gap of 3.0 eV is HSE06's by our DFT code. These values leave out spin–orbit coupling, which narrows the ground state's gap by 0.05 eV.", "Its levels in HSE06 aren't settled, since not every run finished soundly.", "Counting from the valence-band top, the study from r²SCAN's energies, in the same gap, has (+3/+2) at 0.17 eV; (+2/−1) at 0.97 eV. Not all of that study's levels are settled.", "These further numbers aren't settled. By HSE06's own states, at +2, +1, 0 and −1, the metastable (0/−1) lies 0.55 eV above the valence-band top, and (+2/−1) lies 1.08 eV above the valence-band top."]}, "run_times": {"this_property": ["Our DFT code, r²SCAN single point (32 atoms, 3×3×3 k-mesh): 17 s on 4 vCPUs (Intel Xeon 6975P-C).", "Our DFT code, HSE06 single point (32 atoms, 3×3×3 k-mesh): 2.1 min on 32 vCPUs (AMD EPYC).", "Our DFT code, r²SCAN single point with band energies (32 atoms, 48 k-points, bands at 4 k-points): 31 s on 16 vCPUs (Intel Xeon).", "Our DFT code, r²SCAN DFPT Γ-point phonons, permittivity and Born charges with their ground state (32 atoms, 36 k-points, further k-points of its own for the field's response): 4.0 min on 16 vCPUs (AMD EPYC).", "pydefect, finite-size charge corrections, 28 runs: 2 to 4 s each on 4 vCPUs, summing to 68 s.", "Its runs, timed or not, include those on the perfect crystal, and the semilocal search for the defect's structures."]}}